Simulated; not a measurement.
{"property": "formation energy and charge levels of a defect in a 2D semiconductor or insulator", "host": "monolayer h-BN (honeycomb)", "formula": "BN", "defect": "Sn on a site of B beside C on a site of N", "symbol": "Sn_B–C_N", "series": ["Atoms on a site of B, beside C on a site of N, in monolayer h-BN, with what is put in changing", "Monolayers with Sn on the site of a cation beside C on the site of an anion, with the host changing"], "method": "Plane-wave PAW DFT in our DFT code, on a free-standing monolayer that repeats only in its plane, with no symmetry and no vibrations. r²SCAN+rVV10 made 98 rough relaxations in a cell of 50 sites at one k-point, from different sites, remade bonds, random moves and net spins, and from the lowest neutral shapes among 120 relaxations in a learned potential. The search had no starts from the learned potential PET-MAD. In 3,051 other cases its starts gave a neutral form over 0.1 eV (4% of a typical gap) below the other first starts' in 1.0%, and such a form of another defect in 2.4%. That test covered only neutral states. r²SCAN+rVV10 relaxed the lowest few at each charge in the main cell of 162 sites at Γ, and HSE06, which has no dispersion here, relaxed the lowest few of those, and each charge's shape at the next. r²SCAN+rVV10 also tried HSE06's lowest. rev-vdW-DF2 relaxed only r²SCAN+rVV10's lowest, or failing that HSE06's. Each of these three functionals has its own lattice, which is held. Forces were brought under 0.025 eV/Å. The charges from −2 to +2 were tried. The screened hybrid is a single point on HSE06's structure. It is r²SCAN with a share of exact exchange that follows the sheet's calculated screening, from 18% at short range to 100% at long range. Spin–orbit coupling is only in the values that name it, which are single points with any moment along the normal. Each listed charge's lowest state in the main cell was tested by our DFT code's search for lower electronic states. A charged cell is corrected to a lone defect by our own form of the dielectric-slab correction (after Komsa and others, Phys. Rev. X 4, 031044), with r²SCAN+rVV10's static polarisabilities and the far atoms' potentials.", "lab_check_and_known_error": "This kind missed its lab check for levels, sites and ionisation energies, and passed it for the type of doping. The levels were measured by tunnelling in Mo and W dichalcogenides on substrates, while these sheets are free, and are themselves uncertain by 0.1 to 0.35 eV. With spin–orbit shifts added, HSE06's one-electron levels missed 21 measured depths by 0.30 eV on average (14% of the gap, against a mark of 10%), mostly by being shallower, and ordered 87% of clearly different pairs rightly. Its charge transition levels missed 12 by 0.29 eV (15%), the screened hybrid's by 0.27 (14%), and both ordered only 55% rightly. HSE06 had the measured type of doping in 24 of 26 cases, and the site, shape or spin in 10 of 14, some of them measured on thicker crystals, and two hosts' ionisation energies missed by 3% on average. Before doubtful measurements were set aside those were 25 of 29, 10 of 15 and, for three hosts, 6%. No formation energy was checked against a measurement. In r²SCAN+rVV10, and mostly in Mo and W dichalcogenides, a cell about twice as large moved formation energies and levels by 0.02 eV on average (under 1% of the mean energy or gap), though a shallow carrier's can move by 0.2. In that functional VASP repeated 49 formation energies to 0.02 eV on average (0.7% of their mean size), and 99 levels to under 0.01 eV (0.3% of the gap). In 59 cases from across this kind, a search with three times the starts found an HSE06 state that was over 0.1 eV lower (4% of a typical gap) at 10 of 195 charges, by up to 0.85 eV, though at none in a Mo or W dichalcogenide.", "definitions": "A defect counts as named while its guests stay near their sites and no other atom leaves its own by most of a bond. Other defects of the same atoms, such as swaps, weren't searched in full. Charge transition levels are thermodynamic, between the lowest shapes and spins found at each charge, and include the weakly screened energy of charging a sheet in vacuum. Of the band gaps, only the screened hybrid's and G₀W₀'s have that energy too, so a level just beyond another method's edge (a negative depth) can be inside a free sheet's gap. The screened hybrid's depths can be a few tenths of an eV too large, as its gap is mostly wider than G₀W₀'s and lacks spin–orbit coupling. A substrate or a dielectric would narrow the gap, and make donors and acceptors shallower. A carrier spreads over the cell if its mean weight on the outer half of the atoms is over 60% of that on all. A charge that is only such a carrier isn't counted, and a method that doesn't hold a charge has no value for its levels. A defect that is positive at mid-gap acts as a donor, and one that is negative as an acceptor, while a neutral one may still be a deep trap. There two charges are given where a level lies within 0.1 eV, and a neutral defect's spread carrier counts as given up. The screening length is 2π times the in-plane polarisability. One-electron levels are Kohn–Sham eigenvalues above that method's valence band, aligned by the far atoms with no charge correction. They're among the ten bands on either side of the last filled one, less those that spread over the cell. Without spin or spin–orbit coupling each holds two electrons. HSE06's solid reservoirs have r²SCAN+rVV10's cells, which are scaled to its own minimum unless they hold layers, chains or molecules. In a limit that is rich in one of the host's elements, the monolayer sets the other's, and no further compound is considered. A method in which the monolayer is unstable against its elements has no such limits. Heights count from the bent sheet, and nearest atoms are in Å from the defect's middle, with z along the normal. Moments are Hirshfeld's. A small v is a vacancy.", "notes": ["The bottom of this sheet's conduction band is a weakly bound state near the vacuum level, so depths from it are less sure.", "Sn_B–C_N(+1) bends or strains the whole cell, so its energy depends on the cell's size.", "Sn_B–C_N(-1) bends or strains the whole cell, so its energy depends on the cell's size.", "Sn_B–C_N(-2) bends or strains the whole cell, so its energy depends on the cell's size.", "At the charge +2, HSE06 didn't hold a further hole at the defect."], "host_values": {"lattice_constants_Å": {"HSE06": [2.495], "r²SCAN+rVV10": [2.499], "rev-vdW-DF2": [2.509]}, "bonds_in_HSE06_Å": {"B–N": [1.44]}, "band_gap_eV": {"HSE06": 5.67, "screened hybrid": 7.72, "r²SCAN+rVV10": 5.21, "rev-vdW-DF2": 4.36, "r²SCAN+rVV10 with spin–orbit coupling": 5.21, "G₀W₀ from r²SCAN, on HSE06's structure": 7.34}, "valence_band_from_the_vacuum_eV": {"HSE06": -6.57, "screened hybrid": -7.85, "r²SCAN+rVV10": -6.04, "rev-vdW-DF2": -5.97, "r²SCAN+rVV10 with spin–orbit coupling": -6.04}, "static_screening_length_in_r²SCAN+rVV10_Å": 8.6, "formation_energy_eV_per_formula_unit": {"HSE06": -2.67, "r²SCAN+rVV10": -2.69, "rev-vdW-DF2": -2.55}}, "formation_energy_when_neutral_eV": {"caution": "Some of these results are doubtful; see the notes after them.", "from α-Sn, graphite, α-B and N₂ gas": {"HSE06": 9.58, "r²SCAN+rVV10": 9.39, "rev-vdW-DF2": 9.2}, "on the two limits": "They are lower bounds, since a guest's own compounds with the host's elements may form first, which can raise them by several eV.", "B-rich, with Sn from α-Sn and C from graphite": {"HSE06": 6.91, "r²SCAN+rVV10": 6.71, "rev-vdW-DF2": 6.65}, "N-rich, with Sn from α-Sn and C from graphite": {"HSE06": 6.91, "r²SCAN+rVV10": 6.71, "rev-vdW-DF2": 6.65}, "notes_on_the_results": {"caution": ["The defect bends or strains the whole cell, so its energies depend on the cell's size, and a substrate would change them."]}}, "energy_to_part_it_into_its_two_neutral_defects_eV": {"HSE06": 0.97, "r²SCAN+rVV10": 1.0, "rev-vdW-DF2": 0.95}, "charge_with_the_Fermi_level_at_mid_gap": {"HSE06": "0 or -1", "screened hybrid": "0", "r²SCAN+rVV10": "-1", "rev-vdW-DF2": "-1"}, "charges_stable_within_the_gap": {"HSE06": [0, -1], "screened hybrid": [1, 0, -1, -2]}, "charge_transition_levels": [{"transition": "(+1/0)", "from_the_vacuum_eV": {"HSE06": -6.71, "screened hybrid": -6.94, "r²SCAN+rVV10": -6.56, "rev-vdW-DF2": -6.4, "r²SCAN+rVV10 with spin–orbit coupling": -6.56}, "above_the_valence_band_eV": {"HSE06": -0.14, "screened hybrid": 0.9, "r²SCAN+rVV10": -0.52, "rev-vdW-DF2": -0.42, "r²SCAN+rVV10 with spin–orbit coupling": -0.52}, "below_the_conduction_band_eV": {"HSE06": 5.81, "screened hybrid": 6.82, "r²SCAN+rVV10": 5.72, "rev-vdW-DF2": 4.79, "r²SCAN+rVV10 with spin–orbit coupling": 5.72}}, {"transition": "(0/-1)", "from_the_vacuum_eV": {"HSE06": -3.69, "screened hybrid": -3.72, "r²SCAN+rVV10": -3.68, "rev-vdW-DF2": -3.91, "r²SCAN+rVV10 with spin–orbit coupling": -3.67}, "above_the_valence_band_eV": {"HSE06": 2.88, "screened hybrid": 4.13, "r²SCAN+rVV10": 2.36, "rev-vdW-DF2": 2.06, "r²SCAN+rVV10 with spin–orbit coupling": 2.37}, "below_the_conduction_band_eV": {"HSE06": 2.79, "screened hybrid": 3.59, "r²SCAN+rVV10": 2.84, "rev-vdW-DF2": 2.3, "r²SCAN+rVV10 with spin–orbit coupling": 2.84}}, {"transition": "(-1/-2)", "from_the_vacuum_eV": {"HSE06": -0.48, "screened hybrid": -0.41, "r²SCAN+rVV10": -0.47, "rev-vdW-DF2": -0.86, "r²SCAN+rVV10 with spin–orbit coupling": -0.47}, "above_the_valence_band_eV": {"HSE06": 6.09, "screened hybrid": 7.44, "r²SCAN+rVV10": 5.57, "rev-vdW-DF2": 5.11, "r²SCAN+rVV10 with spin–orbit coupling": 5.57}, "below_the_conduction_band_eV": {"HSE06": -0.42, "screened hybrid": 0.28, "r²SCAN+rVV10": -0.37, "rev-vdW-DF2": -0.75, "r²SCAN+rVV10 with spin–orbit coupling": -0.36}}], "agreement_of_the_methods": "HSE06, r²SCAN+rVV10 and rev-vdW-DF2 agree on the sign of the formation energy from the elements, and span 0.38 eV, or 4% of the largest. HSE06, screened hybrid, r²SCAN+rVV10 and rev-vdW-DF2 disagree on its charge at mid-gap, though a level lies close to there. From the vacuum, the 4 functionals' (+1/0) levels span 0.54 eV, or 10% of HSE06's gap. From the vacuum, the 4 functionals' (0/-1) levels span 0.23 eV, or 4% of HSE06's gap. From the vacuum, the 4 functionals' (-1/-2) levels span 0.45 eV, or 8% of HSE06's gap.", "states": [{"charge": 1, "method": "HSE06", "net_spin_μB": 1, "structure": "One Sn lies 1.24 Å along the normal and 0.05 Å sideways from a site of B, with 2 N at 1.94 Å and 1 C at 2.00 Å. One C lies 0.75 Å along the normal and 0.40 Å sideways from a site of N, with 2 B at 1.54 Å and 1 Sn at 2.00 Å. The two sites are 1.44 Å apart. The sheet bends by 1.1 Å across the cell. The Sn and the C are 2.00 Å apart.", "largest_moments_μB": ["C 0.59", "Sn 0.06", "N 0.05"], "Bader_charges_e": ["Sn +1.77", "C -1.63"], "one_electron_levels_in_the_gap_eV": {"HSE06": ["0.93: up, empty, 53% on Sn, 25% on N, 13% on C, 9% on B", "5.30 (×2): up, empty, 48% on B, 27% on N, 20% on Sn, 6% on C", "5.52: up, empty, 75% on B, 22% on N", "5.62: up, empty, 47% on B, 47% on N", "0.90: down, empty, 44% on Sn, 23% on C, 23% on N, 10% on B", "1.42: down, empty, 44% on C, 24% on N, 19% on B, 13% on Sn", "5.29: down, empty, 40% on B, 29% on N, 27% on Sn", "5.40: down, empty, 50% on B, 26% on N, 16% on Sn, 8% on C", "5.56: down, empty, 75% on B, 22% on N", "5.64: down, empty, 47% on B, 47% on N"], "r²SCAN+rVV10 with spin–orbit coupling": ["0.06: empty", "0.86: empty", "1.34: empty", "4.54: empty", "4.69: empty", "4.83: empty", "4.91: empty"]}, "charge_correction_eV": 0.95, "nearest_atoms": ["Sn 0.00 -0.86 2.28", "C 0.00 1.03 1.64", "B -1.36 1.47 1.08", "B 1.36 1.47 1.08", "N 1.50 -1.68 1.36", "N -1.50 -1.68 1.36", "N -1.28 2.84 0.67", "N 1.28 2.84 0.67", "N -2.55 0.64 0.95", "N 2.55 0.64 0.95", "B 0.00 3.54 0.57", "B -1.32 -3.06 0.92", "B 1.32 -3.06 0.92", "B 2.62 -0.83 0.99", "B -2.62 -0.83 0.99"], "next_states_found": [{"higher_by_eV": {"HSE06": 0.18}, "net_spin_μB": 1, "structure": "One Sn lies 1.58 Å along the normal and 0.08 Å sideways from a site of B, with 2 N at 2.04 Å and 1 C at 2.13 Å. One C lies 0.45 Å along the normal and 0.17 Å sideways from a site of N, with 2 B at 1.54 Å and 1 Sn at 2.13 Å. The two sites are 1.44 Å apart. The sheet bends by 0.9 Å across the cell. The Sn and the C are 2.13 Å apart."}, {"higher_by_eV": {"HSE06": 0.39}, "net_spin_μB": 3, "structure": "One Sn lies 1.65 Å along the normal and 0.12 Å sideways from a site of B, with 2 N at 2.09 Å and 1 C at 2.10 Å. One C lies 0.64 Å along the normal and 0.24 Å sideways from a site of N, with 2 B at 1.52 Å and 1 Sn at 2.10 Å. The two sites are 1.44 Å apart. The sheet bends by 0.8 Å across the cell. The Sn and the C are 2.10 Å apart."}]}, {"charge": 0, "method": "HSE06", "net_spin_μB": 2, "structure": "One Sn lies 1.53 Å along the normal and 0.11 Å sideways from a site of B, with 2 N at 2.03 Å and 1 C at 2.08 Å. One C lies 0.65 Å along the normal and 0.27 Å sideways from a site of N, with 2 B at 1.52 Å and 1 Sn at 2.08 Å. The two sites are 1.44 Å apart. The sheet bends by 1.0 Å across the cell. The Sn and the C are 2.09 Å apart.", "largest_moments_μB": ["C 0.74", "Sn 0.63", "N 0.09", "N 0.09", "B 0.08", "B 0.08"], "Bader_charges_e": ["Sn +1.42", "C -1.74"], "one_electron_levels_in_the_gap_eV": {"HSE06": ["0.19: up, filled, 55% on N, 29% on C, 13% on B", "0.44: up, filled, 37% on Sn, 36% on N, 18% on C, 10% on B", "5.64: up, empty, 37% on Sn, 31% on B, 28% on N", "2.26: down, empty, 55% on Sn, 19% on N, 16% on C, 9% on B", "3.01: down, empty, 50% on C, 27% on B, 19% on N"], "r²SCAN+rVV10 with spin–orbit coupling": ["0.12: filled", "0.21: filled", "0.32: filled", "1.53: empty", "2.25: empty", "4.97: empty", "5.06: empty", "5.19: empty"]}, "nearest_atoms": ["Sn 0.00 -0.87 2.46", "C 0.00 0.95 1.44", "B -1.34 1.47 0.93", "B 1.34 1.47 0.93", "N 1.45 -1.60 1.23", "N -1.45 -1.60 1.23", "N -1.28 2.87 0.58", "N 1.28 2.87 0.58", "N 2.55 0.68 0.81", "N -2.55 0.68 0.81", "B 1.30 -2.96 0.83", "B -1.30 -2.96 0.83", "B 2.57 -0.79 0.85", "B -2.57 -0.79 0.85", "B 0.00 3.57 0.50", "N 0.00 -3.65 0.79"], "next_states_found": [{"higher_by_eV": {"HSE06": 0.09}, "net_spin_μB": 0, "structure": "One Sn lies 1.50 Å along the normal and 0.10 Å sideways from a site of B, with 2 N at 2.03 Å and 1 C at 2.06 Å. One C lies 0.64 Å along the normal and 0.25 Å sideways from a site of N, with 2 B at 1.52 Å and 1 Sn at 2.06 Å. The two sites are 1.44 Å apart. The sheet bends by 1.0 Å across the cell. The Sn and the C are 2.06 Å apart. Its moments are opposed (a broken-symmetry state), so this isn't a true gap between multiplets."}, {"higher_by_eV": {"HSE06": 0.27}, "net_spin_μB": 0, "structure": "One Sn lies 1.79 Å along the normal and 0.07 Å sideways from a site of B, with 2 N at 2.14 and 2.16 Å and 1 C at 2.23 Å. One C lies 0.38 Å along the normal and 0.09 Å sideways from a site of N, with 2 B at 1.52 Å and 1 Sn at 2.23 Å. The two sites are 1.44 Å apart. The sheet bends by 0.8 Å across the cell. The Sn and the C are 2.23 Å apart."}]}, {"charge": -1, "method": "HSE06", "net_spin_μB": 1, "structure": "One Sn lies 1.74 Å along the normal and 0.12 Å sideways from a site of B, with 2 N at 2.14 Å and 1 C at 2.15 Å. One C lies 0.59 Å along the normal and 0.17 Å sideways from a site of N, with 2 B at 1.50 Å and 1 Sn at 2.15 Å. The two sites are 1.44 Å apart. The sheet bends by 1.0 Å across the cell. The Sn and the C are 2.15 Å apart.", "largest_moments_μB": ["C 0.57", "B 0.08", "B 0.08"], "Bader_charges_e": ["Sn +1.04", "C -1.90"], "one_electron_levels_in_the_gap_eV": {"HSE06": ["0.23: up, filled, 62% on N, 17% on Sn, 11% on B, 10% on C", "0.32: up, filled, 76% on N, 12% on B, 7% on C, 5% on Sn", "1.02: up, filled, 81% on N, 17% on B", "1.74: up, filled, 49% on C, 29% on N, 18% on B", "2.06: up, filled, 50% on Sn, 22% on N, 17% on C, 11% on B", "0.16: down, filled, 85% on N, 13% on B", "0.35: down, filled, 53% on N, 19% on Sn, 16% on C, 12% on B", "0.43: down, filled, 78% on N, 11% on B, 9% on Sn", "1.12: down, filled, 80% on N, 17% on B", "2.18: down, filled, 50% on Sn, 20% on N, 19% on C, 10% on B", "4.46: down, empty, 46% on C, 32% on B, 18% on N"], "r²SCAN+rVV10 with spin–orbit coupling": ["0.15 (×2): filled", "0.24: filled", "0.31: filled", "0.35: filled", "0.43: filled", "1.09: filled", "1.17: filled", "1.69: filled", "1.84: filled", "1.96: filled", "3.64: empty"]}, "charge_correction_eV": 0.95, "nearest_atoms": ["Sn 0.00 -0.62 2.62", "C 0.00 1.12 1.35", "B -1.30 1.69 0.86", "B 1.30 1.69 0.86", "N 1.43 -1.31 1.19", "N -1.43 -1.31 1.19", "N -1.27 3.12 0.55", "N 1.27 3.12 0.55", "N 2.54 0.94 0.74", "N -2.54 0.94 0.73", "B 1.29 -2.66 0.80", "B -1.29 -2.66 0.80", "B -2.54 -0.53 0.79", "B 2.54 -0.53 0.79", "B 0.00 3.81 0.48", "N 0.00 -3.38 0.77"]}, {"charge": -2, "method": "HSE06", "net_spin_μB": 0, "structure": "One Sn lies 1.71 Å along the normal and 0.12 Å sideways from a site of B, with 1 C at 2.09 Å and 2 N at 2.14 Å. One C lies 0.85 Å along the normal and 0.29 Å sideways from a site of N, with 2 B at 1.47 Å and 1 Sn at 2.09 Å. The two sites are 1.44 Å apart. The sheet bends by 1.1 Å across the cell. The Sn and the C are 2.09 Å apart.", "Bader_charges_e": ["Sn +0.93", "C -2.31"], "one_electron_levels_in_the_gap_eV": {"HSE06": ["0.14: filled, 81% on N, 19% on B", "0.24: filled, 70% on N, 22% on B, 6% on C", "0.40: filled, 81% on N, 17% on B", "0.56: filled, 67% on N, 23% on B, 9% on C", "0.89: filled, 67% on N, 22% on B, 10% on C", "1.14: filled, 78% on N, 15% on B", "1.19: filled, 39% on N, 27% on Sn, 21% on C, 12% on B", "1.81: filled, 78% on N, 18% on B", "3.49: filled, 55% on Sn, 20% on C, 14% on N, 11% on B", "3.67: filled, 49% on C, 30% on B, 18% on N"], "r²SCAN+rVV10 with spin–orbit coupling": ["0.17 (×2): filled", "0.28 (×2): filled", "0.41 (×2): filled", "0.62 (×2): filled", "0.92 (×2): filled", "1.12 (×2): filled", "1.17 (×2): filled", "1.87 (×2): filled", "3.21 (×2): filled", "3.51 (×2): filled"]}, "charge_correction_eV": 3.82, "nearest_atoms": ["Sn 0.00 -0.88 2.69", "C 0.00 0.97 1.71", "B -1.24 1.46 1.10", "B 1.24 1.46 1.10", "N 1.44 -1.60 1.27", "N -1.44 -1.60 1.27", "N -1.26 2.85 0.54", "N 1.26 2.85 0.53", "B 1.30 -2.93 0.85", "B -1.30 -2.93 0.85", "N 2.53 0.68 0.93", "N -2.53 0.68 0.93", "B 2.53 -0.79 0.91", "B -2.53 -0.79 0.91", "B 0.00 3.54 0.42", "N 0.00 -3.65 0.79"]}], "lowest_neutral_shapes_of_the_search": [{"method": "r²SCAN+rVV10, roughly, in the small cell", "above_the_lowest_eV": 0.0, "net_spin_μB": 2, "structure": "One Sn lies 1.55 Å along the normal and 0.10 Å sideways from a site of B, with 2 N at 2.04 Å and 1 C at 2.09 Å. One C lies 0.64 Å along the normal and 0.26 Å sideways from a site of N, with 2 B at 1.52 Å and 1 Sn at 2.09 Å. The two sites are 1.44 Å apart. The sheet bends by 0.6 Å across the cell. The Sn and the C are 2.08 Å apart."}, {"method": "r²SCAN+rVV10, roughly, in the small cell", "above_the_lowest_eV": 0.17, "net_spin_μB": 0, "structure": "One Sn lies 1.78 Å along the normal and 0.07 Å sideways from a site of B, with 2 N at 2.14 and 2.18 Å and 1 C at 2.22 Å. One C lies 0.36 Å along the normal and 0.09 Å sideways from a site of N, with 2 B at 1.52 Å and 1 Sn at 2.22 Å. The two sites are 1.44 Å apart. The sheet bends by 0.5 Å across the cell. The Sn and the C are 2.22 Å apart."}, {"method": "r²SCAN+rVV10, roughly, in the small cell", "above_the_lowest_eV": 0.48, "net_spin_μB": 0, "structure": "One Sn lies 1.13 Å along the normal from a site of B, with 2 N at 1.95 Å and 1 C at 1.96 Å. One C lies 1.00 Å along the normal and 0.54 Å sideways from a site of N, with 2 B at 1.52 Å and 1 Sn at 1.96 Å. The two sites are 1.45 Å apart. The sheet bends by 0.7 Å across the cell. The Sn and the C are 1.97 Å apart."}], "run_times": ["r²SCAN+rVV10 single point in our DFT code (50 atoms): 9 s on 4 vCPUs (AMD EPYC).", "r²SCAN+rVV10 rough relaxations of the search, up to eight in turn, in our DFT code, 19 runs (50 atoms): 61 to 1,284 s each on 4 vCPUs (AMD EPYC 9755).", "relaxations with a learned potential, and not DFT (50 atoms): 6 s on one shared H100.", "r²SCAN+rVV10 single point in our DFT code, 6 runs (162 atoms): 28 to 172 s each on 16 vCPUs (AMD EPYC, AMD EPYC 9755, Intel Xeon 6975P-C).", "r²SCAN+rVV10 relaxation in our DFT code, 11 runs (162 atoms): 132 to 547 s each on 16 vCPUs (AMD EPYC 9755, Intel Xeon 6975P-C).", "HSE06 single point in our DFT code (162 atoms): 16 s on one H200.", "HSE06 relaxation in our DFT code, 13 runs (162 atoms): 14 to 54 s each on one H100.", "HSE06 search for a lower electronic state in our DFT code, 5 runs (162 atoms): 29 to 60 s each on one H100.", "r²SCAN+rVV10 search for a lower electronic state in our DFT code, 5 runs (162 atoms): 219 to 1,372 s each on 16 vCPUs (AMD EPYC 9755, Intel Xeon 6975P-C).", "screened hybrid single point in our DFT code (162 atoms): 33 s on one H200.", "screened hybrid single point with a search for a lower electronic state in our DFT code, 4 runs (162 atoms): 55 to 100 s each on one H100.", "rev-vdW-DF2 single point in our DFT code (162 atoms): 27 s on 16 vCPUs (AMD EPYC).", "rev-vdW-DF2 relaxation with a search for a lower electronic state in our DFT code, 4 runs (162 atoms): 161 to 421 s each on 16 vCPUs (AMD EPYC 9755).", "r²SCAN+rVV10 spin–orbit single point in our DFT code (162 atoms): 14 s on one H200.", "r²SCAN+rVV10 spin–orbit single point with a search for a lower electronic state in our DFT code, 4 runs (162 atoms): 12 to 36 s each on one H100."]}